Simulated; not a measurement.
{"subject": "A step of wet etching: the Si–H bond of Si(SiH₃)(OH)₂–H, attacked in water by H₂SO₅, as an oxidant, with 3 further water molecules", "context": "The cluster is a free molecule that stands for one site of silicon, with no lattice to hold it. The etchant is met in sulfuric acid with H₂O₂. Clusters and etchants are crossed systematically, so this needn't be a workable etch, and one step's rate isn't a film's etch rate.", "cluster_smiles": "O[Si:1](O)([SiH3])[H:2]", "etchant_smiles": "[OH:3][O:4]S(O)(=O)=O", "numbered_atoms": "1 is the centre, 2 leaves it, and 3 or an atom like it attacks, and parts from 4. Protons on N, O, S and halogens are free to move, so the names are of the starting forms.", "total_charge": 0, "method": {"search": "A learned potential (OrbMol-v2), with a correction for the solvent that we fitted to DFT, searched at random for the complexes, intermediates and saddles, with protons passing directly or by way of the other molecules. It kept only paths on which the named etchant breaks the named bond, though a water may bind the centre too, and which leave the cluster's other bonds whole. So an attack by another of the molecules, on another bond or on a capping group may be faster. Most of that search ran on a quicker network that we taught to copy the potential, which then refined the lowest. All structures are closed shells, so no path by way of radicals, or of the solid's own electrons and holes, was searched.", "structures_and_vibrations": "B3LYP-D4 in PySCF, in a C-PCM continuum of water with SMD's radii (but at least 2 Å for metals), then converged the lowest candidates, followed each saddle downhill to both its ends by relaxations in short steps, and gave the vibrations, by differences of its forces. Its basis is def2-SVP on H to F, and def2-TZVP on heavier atoms without the main groups' f functions, with diffuse functions on N, chalcogens and halogens. Every structure, vibration and energy here is from DFT or beyond. ", "energies": "Final energies are single points by PySCF, in the def2-TZVPD basis with density fitting, in SMD's continuum of water at 25 °C, with SMD18's radii for Br and I and at least 2 Å for each metal. Elements past Kr have def2's scalar-relativistic core potentials, and there is no other relativity, no spin–orbit coupling and no counterpoise correction. The second continuum is C-PCM, with 1.2 times the van der Waals radii (1.32 Å for H, and at least 2.4 Å for metals) and no surface tensions. The values in a vacuum are on the same structures. There most ions with two or more negative charges don't bind their last electrons, which only the basis holds in. CCSD(T) is a composite estimate of its basis limit in a vacuum, with ωB97M-V's solvation energy added: Hartree–Fock in quadruple zeta, MP2's correlation extrapolated from triple and quadruple zeta (both by PySCF), and Psi4's DLPNO-CCSD(T) less its local MP2 in triple zeta, with its normal cut-offs, but for a tight one on pairs and looser ones on triples. The bases are jun-cc-pV(n+d)Z for H, B to F and Al to Cl, cc-pwCVnZ for the d block, and aug-cc-pwCVnZ less its highest diffuse shell for the heavier p block, with core potentials from Cu on. The d block's outer cores and the heavier p block's d shells are correlated, and other cores are frozen. On 14 small reactions of ours, the local approximation was 0.014 eV (0.6% of their mean size) from canonical CCSD(T) on average, and at most 0.04 eV (3%), and bound every complex a little too weakly.", "charges_and_bond_orders": "Charges, Wiberg's bond orders (both in intrinsic atomic orbitals) and frontier levels are ωB97M-V's in SMD. Atoms are numbered by their lines in that point's own structure, and angles are in degrees.", "free_energies": "A free energy adds to each method's energy the zero-point and thermal terms of a rigid rotor and harmonic oscillator, with Grimme's free-rotor entropy for soft modes, at 1 mol/L. Each state is the lowest arrangement that was found for it, with no symmetry number or entropy of conformers, so values are for one bond. Changes of conformer and of hydrogen bonds, the moves of protons away from an intermediate's centre or within the reactants' and products' complexes, and a metal's uptake of water are all taken to be fast.", "barriers_and_rates": "The barrier is the largest rise in free energy along the path, from the separate reactants, their complex, or any intermediate that is reached before that rise's top. B3LYP-D4, with estimated thermal terms, judges which minima off the path are so reached. But where such a minimum seemed deep enough to raise the barrier, and its way in lay within about 30 kJ/mol of that top, ωB97M-V at 25 °C settles it for all methods. Every method's barrier is along the path that is lowest by ωB97M-V, which needn't be its own lowest. Rates are Eyring's, with no tunnelling or recrossing. The continuum is that of pure water at 25 °C at every temperature, which is a rough stand-in for a hot or concentrated bath, and its own entropy is counted in the energy. Bringing molecules together costs a gas's entropy here, so a barrier from the separate reactants probably grows too fast with temperature, by roughly 15 kJ/mol in 100 K, and these rates give no reliable activation energy."}, "known_errors": "These calculations missed their check against measurements, in every method. On 31 measured rates of molecules in water, ωB97M-V's barriers are 13 kJ/mol (17%) off on average, which is over a hundredfold in rate. It orders 49 of 53 clearly different pairs of molecules' rates rightly, but its differences are about as far off as the measured ones are large. Against 19 etch rates of Si, Ge and their compounds, each taken as one site's barrier, it's 27 kJ/mol (30%) off, and orders only 16 of 21 clear pairs rightly, so it doesn't predict selectivities. Its 22 activation energies are 30 kJ/mol (51%) too low on average. No molecule tested an oxidation, fluoride's attack on Si, or any bond of Si or Ge but Si–O, and nothing tested HfO₂, ZrO₂, a low-k film or any III–V compound but AlN. For Si–Si and Si–H bonds, ωB97M-V's barriers are 4 kJ/mol (5%) off on average against five etch rates of silicon, in baths with no oxidant. In our oxidations by peroxides, ωB97M-V is on average 14 kJ/mol (about 12% of the barrier) above CCSD(T) at 100 highest saddles whose O–O is over 1.7 Å, by up to 49, but on average level with it at 292 shorter ones. So a barrier with a long O–O is probably too high, and its choice between two mechanisms with unlike O–O lengths is unreliable. The products' complex is the lowest oxidised form that was found, which may lie further steps beyond the last saddle. In our own tests, three new searches in place of the one, with an earlier and less thorough way of following them up, moved 102 barriers by 4 kJ/mol (6%) on average, 13 of them by over 10, and by at most 26. Converging and vibrating the structures again in a triple-zeta basis on every atom moved 21 smaller cases' barriers by 1.2 kJ/mol (1.4%) on average, and by at most 4. The forces leave out the grid's response. Adding it, on a finer grid, moved 34 structures' free energies by 0.3 kJ/mol on average (0.4% of a typical barrier), and by at most 3.", "separate_reactants": {"about": "The zero of every level is the cluster alone at 1 mol/L, and the etchant together with its waters at 1 mol/L, each in the continuum. That leaves out the coming together of HSO₅⁻ and H₃O⁺ from a dilute bath, whose free energy is +20 kJ/mol by ωB97M-V at 1 mol/L, from three waters round each.", "cluster": {"centre": "Si2", "centre's_charge": 1.24, "centre's_neighbours": [{"atoms": "Si2–H6", "group": "H, which leaves", "length_ang": 1.486, "bond_order": 0.87, "charge": -0.21}, {"atoms": "Si2–O1", "group": "OH", "length_ang": 1.658, "bond_order": 0.75, "charge": -0.92, "hydrogen_bonds_accepted": 0, "angle_from_the_leaving_atom": 109}, {"atoms": "Si2–O3", "group": "OH", "length_ang": 1.658, "bond_order": 0.75, "charge": -0.92, "hydrogen_bonds_accepted": 0, "angle_from_the_leaving_atom": 109}, {"atoms": "Si2–Si4", "group": "SiH₃", "length_ang": 2.342, "bond_order": 0.96, "charge": 0.35, "angle_from_the_leaving_atom": 115}], "highest_filled_eV": -10.141, "lowest_empty_eV": 0.832}, "etchant_with_its_waters": {"molecules": "HSO₅⁻ + H₃O⁺ + 2 H₂O", "highest_filled_eV": -10.793}}, "mechanism": "oxidation in several steps", "lowest_path_found": [{"point": "the reactants' complex", "molecules": "HSO₅⁻ + Si₂H₆O₂ + H₃O⁺ + 2 H₂O", "free_energy_at_25_C_kJ_per_mol": {"ωB97M-V": 18.3, "PBE0-D3(BJ)": 10.2, "r²SCAN-D4": 10.5, "LC-ωPBE-D3(BJ)": 17.0, "ωB97M-V in C-PCM": 13.2}, "energy_without_thermal_terms_by_ωB97M-V_kJ_per_mol": -39.4, "centre": "Si2", "centre's_charge": 1.23, "centre's_neighbours": [{"atoms": "Si2–H5", "group": "H, which leaves", "length_ang": 1.48, "bond_order": 0.89, "charge": -0.17}, {"atoms": "Si2–O1", "group": "OH", "length_ang": 1.686, "bond_order": 0.67, "charge": -0.86, "hydrogen_bonds_accepted": 2, "angle_from_the_leaving_atom": 109}, {"atoms": "Si2–O3", "group": "OH", "length_ang": 1.647, "bond_order": 0.78, "charge": -0.88, "hydrogen_bonds_accepted": 1, "angle_from_the_leaving_atom": 106}, {"atoms": "Si2–Si4", "group": "SiH₃", "length_ang": 2.35, "bond_order": 0.94, "charge": 0.33, "angle_from_the_leaving_atom": 115}]}, {"point": "saddle 1", "what": "Between the two ends of its descents, Si2–O6 forms and H26 moves from O6 to O14.", "unstable_mode_per_cm": "346i", "that_mode_mostly_changes": ["O6–H26", "O14–H26"], "free_energy_at_25_C_kJ_per_mol": {"PBE0-D3(BJ)": 56.2, "r²SCAN-D4": 49.8, "LC-ωPBE-D3(BJ)": 57.5, "ωB97M-V in C-PCM": 57.4}, "energy_without_thermal_terms_by_ωB97M-V_kJ_per_mol": 15.0, "centre": "Si2", "centre's_charge": 1.21, "centre's_neighbours": [{"atoms": "Si2–H5", "group": "H, which leaves", "length_ang": 1.477, "bond_order": 0.86, "charge": -0.18}, {"atoms": "Si2–O1", "group": "OH₂", "length_ang": 1.755, "bond_order": 0.55, "charge": -0.71, "hydrogen_bonds_accepted": 0, "angle_from_the_leaving_atom": 115}, {"atoms": "Si2–O3", "group": "OH", "length_ang": 1.695, "bond_order": 0.68, "charge": -0.93, "hydrogen_bonds_accepted": 0, "angle_from_the_leaving_atom": 96}, {"atoms": "Si2–Si4", "group": "SiH₃", "length_ang": 2.354, "bond_order": 0.93, "charge": 0.32, "angle_from_the_leaving_atom": 125}, {"atoms": "Si2–O6", "group": "O(O)", "length_ang": 2.077, "bond_order": 0.3, "charge": -0.45, "hydrogen_bonds_accepted": 1, "angle_from_the_leaving_atom": 76}], "other_changing_bonds": [{"atoms": "O6–H26", "length_ang": 1.249, "bond_order": 0.38}, {"atoms": "O14–H26", "length_ang": 1.168, "bond_order": 0.46}], "other_imaginary_modes_counted_as_real_per_cm": ["59i"]}, {"point": "intermediate 1", "what": "an adduct", "molecules": "Si₂H₇SO₇⁻ + H₃O⁺ + 2 H₂O", "free_energy_at_25_C_kJ_per_mol": {"ωB97M-V": 40.1, "PBE0-D3(BJ)": 41.2, "r²SCAN-D4": 35.4, "LC-ωPBE-D3(BJ)": 43.1, "ωB97M-V in C-PCM": 38.0}, "energy_without_thermal_terms_by_ωB97M-V_kJ_per_mol": -16.8, "centre": "Si2", "centre's_charge": 1.17, "centre's_neighbours": [{"atoms": "Si2–H5", "group": "H, which leaves", "length_ang": 1.474, "bond_order": 0.88, "charge": -0.17}, {"atoms": "Si2–O1", "group": "OH₂", "length_ang": 2.388, "bond_order": 0.17, "charge": -0.73, "hydrogen_bonds_accepted": 0, "angle_from_the_leaving_atom": 78}, {"atoms": "Si2–O3", "group": "OH", "length_ang": 1.665, "bond_order": 0.73, "charge": -0.88, "hydrogen_bonds_accepted": 1, "angle_from_the_leaving_atom": 116}, {"atoms": "Si2–Si4", "group": "SiH₃", "length_ang": 2.342, "bond_order": 0.94, "charge": 0.35, "angle_from_the_leaving_atom": 120}, {"atoms": "Si2–O6", "group": "O(O)", "length_ang": 1.753, "bond_order": 0.59, "charge": -0.52, "hydrogen_bonds_accepted": 1, "angle_from_the_leaving_atom": 93}]}, {"point": "saddle 2", "what": "Between the two ends of its descents, H5–O6 forms, Si2–H5 breaks, O6–O7 breaks, H16 moves from O3 to O11 and H20 moves from O13 to O12.", "unstable_mode_per_cm": "584i", "that_mode_mostly_changes": ["H5–O6", "O6–O7"], "free_energy_at_25_C_kJ_per_mol": {"ωB97M-V": 96.8, "PBE0-D3(BJ)": 74.3, "r²SCAN-D4": 43.5, "LC-ωPBE-D3(BJ)": 107.8, "ωB97M-V in C-PCM": 97.6}, "energy_without_thermal_terms_by_ωB97M-V_kJ_per_mol": 49.5, "centre": "Si2", "centre's_charge": 1.26, "centre's_neighbours": [{"atoms": "Si2–H5", "group": "H, which leaves", "length_ang": 1.57, "bond_order": 0.59, "charge": -0.15}, {"atoms": "Si2–O1", "group": "OH", "length_ang": 1.689, "bond_order": 0.67, "charge": -0.85, "hydrogen_bonds_accepted": 1, "angle_from_the_leaving_atom": 93}, {"atoms": "Si2–O3", "group": "OH₂", "length_ang": 1.836, "bond_order": 0.45, "charge": -0.72, "hydrogen_bonds_accepted": 0, "angle_from_the_leaving_atom": 162}, {"atoms": "Si2–Si4", "group": "SiH₃", "length_ang": 2.35, "bond_order": 0.91, "charge": 0.33, "angle_from_the_leaving_atom": 97}, {"atoms": "Si2–O6", "group": "O(O)", "length_ang": 1.698, "bond_order": 0.69, "charge": -0.54, "hydrogen_bonds_accepted": 0, "angle_from_the_leaving_atom": 66}], "other_changing_bonds": [{"atoms": "H5–O6", "length_ang": 1.789, "bond_order": 0.18}, {"atoms": "O6–O7", "length_ang": 1.682, "bond_order": 0.69}, {"atoms": "O12–H20", "length_ang": 1.354, "bond_order": 0.3}, {"atoms": "O13–H20", "length_ang": 1.099, "bond_order": 0.54}], "other_imaginary_modes_counted_as_real_per_cm": ["32i"]}, {"point": "the products' complex", "molecules": "Si₂H₆O₃ + HSO₄⁻ + H₃O⁺ + 2 H₂O", "free_energy_at_25_C_kJ_per_mol": {"ωB97M-V": -446.1, "PBE0-D3(BJ)": -449.7, "r²SCAN-D4": -444.4, "LC-ωPBE-D3(BJ)": -452.4, "ωB97M-V in C-PCM": -448.8}, "energy_without_thermal_terms_by_ωB97M-V_kJ_per_mol": -508.0, "centre": "Si2", "centre's_charge": 1.56, "centre's_neighbours": [{"atoms": "Si2–H5", "group": "H(O), which leaves", "length_ang": 2.324, "bond_order": 0, "charge": 0.4}, {"atoms": "Si2–O1", "group": "OH", "length_ang": 1.663, "bond_order": 0.69, "charge": -0.87, "hydrogen_bonds_accepted": 1}, {"atoms": "Si2–O3", "group": "OH", "length_ang": 1.641, "bond_order": 0.76, "charge": -0.91, "hydrogen_bonds_accepted": 0}, {"atoms": "Si2–Si4", "group": "SiH₃", "length_ang": 2.343, "bond_order": 0.9, "charge": 0.3}, {"atoms": "Si2–O6", "group": "OH", "length_ang": 1.642, "bond_order": 0.74, "charge": -0.89, "hydrogen_bonds_accepted": 1}]}], "barrier": {"at_25_C_kJ_per_mol": {"ωB97M-V": 96.8, "PBE0-D3(BJ)": 74.3, "LC-ωPBE-D3(BJ)": 107.8, "ωB97M-V in C-PCM": 97.6}, "range_over_the_methods_kJ_per_mol": 58.0, "that_range_as_percent_of_ωB97M-V's_barrier": 60, "by_ωB97M-V_it_runs": "from the separate reactants to saddle 2", "its_parts_by_ωB97M-V_kJ_per_mol": {"energy_in_a_vacuum": 30.1, "the_continuum": 19.5, "zero_point_energy": -3.1, "thermal_enthalpy": 0.2, "minus_T_times_entropy": 50.2}, "the_same_rise_by_the_structures'_B3LYP-D4_kJ_per_mol": 72.9}, "rates": [{"celsius": 25, "barrier_by_ωB97M-V_kJ_per_mol": 96.8, "log10_of_the_rate_per_second_with_1_mol_per_L_of_etchant_with_its_parts_together": {"ωB97M-V": -4.2, "PBE0-D3(BJ)": -0.2, "r²SCAN-D4": 4.1, "LC-ωPBE-D3(BJ)": -6.1, "ωB97M-V in C-PCM": -4.3}}, {"celsius": 80, "barrier_by_ωB97M-V_kJ_per_mol": 107.0, "log10_of_the_rate_per_second_with_1_mol_per_L_of_etchant_with_its_parts_together": {"ωB97M-V": -3.0, "PBE0-D3(BJ)": 0.4, "r²SCAN-D4": 4.0, "LC-ωPBE-D3(BJ)": -4.6, "ωB97M-V in C-PCM": -3.1}}, {"celsius": 130, "barrier_by_ωB97M-V_kJ_per_mol": 116.4, "log10_of_the_rate_per_second_with_1_mol_per_L_of_etchant_with_its_parts_together": {"ωB97M-V": -2.2, "PBE0-D3(BJ)": 0.8, "r²SCAN-D4": 4.0, "LC-ωPBE-D3(BJ)": -3.6, "ωB97M-V in C-PCM": -2.2}}], "another_path": {"mechanism": "oxidation in one step", "points": ["the reactants' complex", {"point": "saddle 3", "what": "Between the two ends of its descents, Si2–O6 forms, H5–O6 forms, Si2–H5 breaks, O6–O7 breaks and H20 moves from O6 to O7.", "unstable_mode_per_cm": "793i", "that_mode_mostly_changes": ["H5–O6"], "free_energy_at_25_C_kJ_per_mol": {"ωB97M-V": 129.2, "PBE0-D3(BJ)": 94.3, "r²SCAN-D4": 60.4, "LC-ωPBE-D3(BJ)": 146.7, "ωB97M-V in C-PCM": 129.9}, "energy_without_thermal_terms_by_ωB97M-V_kJ_per_mol": 82.2, "centre": "Si2", "centre's_charge": 1.28, "centre's_neighbours": [{"atoms": "Si2–H5", "group": "H, which leaves", "length_ang": 1.569, "bond_order": 0.59, "charge": -0.1}, {"atoms": "Si2–O1", "group": "OH", "length_ang": 1.648, "bond_order": 0.76, "charge": -0.88, "hydrogen_bonds_accepted": 1, "angle_from_the_leaving_atom": 103}, {"atoms": "Si2–O3", "group": "OH", "length_ang": 1.629, "bond_order": 0.82, "charge": -0.91, "hydrogen_bonds_accepted": 0, "angle_from_the_leaving_atom": 108}, {"atoms": "Si2–Si4", "group": "SiH₃", "length_ang": 2.353, "bond_order": 0.93, "charge": 0.37, "angle_from_the_leaving_atom": 109}, {"atoms": "Si2–O6", "group": "OH(O)", "length_ang": 2.803, "bond_order": 0.09, "charge": -0.4, "hydrogen_bonds_accepted": 0, "angle_from_the_leaving_atom": 23}], "other_changing_bonds": [{"atoms": "H5–O6", "length_ang": 1.493, "bond_order": 0.24}, {"atoms": "O6–O7", "length_ang": 1.751, "bond_order": 0.63}]}, "the products' complex"], "barrier_at_25_C_kJ_per_mol": {"ωB97M-V": 129.2, "PBE0-D3(BJ)": 94.3, "r²SCAN-D4": 60.4, "LC-ωPBE-D3(BJ)": 146.7, "ωB97M-V in C-PCM": 129.9}}, "net_reaction": {"about": "That bond's reaction with the neutral reagent, between separate molecules in the continuum with no explicit water, each at 1 mol/L but for water, which is pure. The path's own products may differ from these, as by taking up water. Against eight measured equilibria, ωB97M-V's net reactions are 28 kJ/mol (109%) too favourable for the four in which HF replaces a borate's OH, and 6 (47%) off on average for the rest.", "smiles": "O=S(=O)(O)OO + O[SiH](O)[SiH3] >> O=S(=O)(O)O + O[Si](O)(O)[SiH3]", "free_energy_at_25_C_kJ_per_mol": {"ωB97M-V": -470.8, "PBE0-D3(BJ)": -464.7, "r²SCAN-D4": -462.1, "LC-ωPBE-D3(BJ)": -474.5, "CCSD(T)": -479.7, "ωB97M-V in C-PCM": -467.3}, "energy_without_thermal_terms_by_ωB97M-V_kJ_per_mol": -478.5}, "starts_in_the_search": 8400, "series": ["Si–H, with OH or SiH₃ on the centre, in which what changes is the number of SiH₃ groups on the centre", "Si(SiH₃)–H, with H or OH on the centre, in which what changes is the number of OH groups on the centre", "Si(SiH₃)(OH)₂–H with each etchant"], "structures_ang": {"the separate cluster": ["O -0.580 -1.739 -0.447", "Si -0.658 -0.163 0.062", "O -0.784 -0.036 1.710", "Si 1.394 0.815 -0.506", "H -1.400 -2.255 -0.507", "H -1.851 0.473 -0.554", "H -1.647 -0.178 2.130", "H 1.439 2.221 -0.027", "H 2.509 0.057 0.121", "H 1.578 0.806 -1.981"], "the reactants' complex": ["O 0.331 0.518 1.772", "Si 0.564 -1.143 1.600", "O 0.069 -1.488 0.067", "Si 2.841 -1.632 1.918", "H -0.356 -1.867 2.504", "O 1.561 2.211 -0.029", "O 0.490 2.157 -0.986", "S 0.921 1.256 -2.313", "O -0.379 1.246 -2.977", "O 1.350 -0.039 -1.802", "O 1.956 1.983 -3.006", "O -2.421 -1.823 -0.971", "O -2.069 1.653 0.805", "O -2.536 0.652 -1.490", "H -1.518 -1.843 -0.567", "H -1.242 1.264 1.169", "H 3.077 -3.093 1.792", "H 3.643 -0.918 0.889", "H 3.277 -1.186 3.267", "H -2.377 -2.406 -1.746", "H 1.202 1.613 0.678", "H 0.494 0.917 2.644", "H -2.527 -0.378 -1.342", "H -2.766 1.420 1.438", "H 0.527 -1.025 -0.678", "H -2.354 1.076 -0.561", "H -1.758 0.873 -2.076"], "saddle 1": ["O 1.118 -0.275 -1.567", "Si 1.541 -0.724 0.076", "O 3.124 -1.188 -0.315", "Si 1.859 1.105 1.523", "H 1.089 -2.068 0.489", "O -0.502 -0.487 0.364", "O -0.997 0.873 0.332", "S -2.030 1.063 -0.948", "O -2.327 2.469 -0.823", "O -1.238 0.698 -2.124", "O -3.146 0.160 -0.723", "O -4.014 -0.711 1.782", "O 2.842 0.035 -3.375", "O -1.575 -1.356 2.346", "H 0.218 0.084 -1.836", "H 3.772 -0.500 -0.529", "H 0.903 1.078 2.660", "H 3.240 1.078 2.078", "H 1.695 2.393 0.797", "H -4.377 0.015 2.314", "H 1.829 -0.158 -2.321", "H 2.472 0.488 -4.151", "H -3.837 -0.321 0.897", "H -1.249 -0.886 3.132", "H 3.169 -0.817 -3.710", "H -1.020 -0.945 1.404", "H -2.557 -1.103 2.228"], "intermediate 1": ["O 0.221 -3.097 0.997", "Si 0.820 -0.992 0.043", "O -0.280 -0.513 1.198", "Si 2.942 -1.549 0.861", "H 0.255 -1.712 -1.112", "O 1.065 0.473 -0.888", "O 1.730 1.470 -0.061", "S 0.747 2.794 0.157", "O 0.499 3.344 -1.155", "O 1.589 3.564 1.039", "O -0.467 2.258 0.792", "O -2.505 1.404 -0.726", "O -1.065 0.860 -2.760", "O -2.909 -0.836 0.411", "H 0.614 -3.903 0.624", "H 0.285 -3.201 1.960", "H 3.363 -2.852 0.283", "H 2.886 -1.682 2.340", "H 3.962 -0.528 0.509", "H -1.999 1.189 -1.602", "H -0.192 0.864 -2.316", "H -0.397 0.460 1.256", "H -1.815 1.820 -0.134", "H -1.026 1.577 -3.414", "H -2.747 0.499 -0.277", "H -2.023 -0.902 0.838", "H -3.552 -0.809 1.137"], "saddle 2": ["O -1.147 -1.482 0.599", "Si 0.429 -0.917 0.383", "O 0.139 0.461 1.562", "Si 2.130 -1.980 1.608", "H 0.618 -1.733 -0.945", "O 0.752 0.051 -0.974", "O 1.009 1.701 -0.772", "S -0.346 2.493 -1.005", "O -0.858 2.155 -2.332", "O 0.072 3.879 -0.878", "O -1.265 2.055 0.062", "O -1.877 -0.184 -3.172", "O -2.840 -1.504 -1.343", "O 2.266 1.569 2.444", "H -1.608 -1.234 1.417", "H -0.477 1.157 1.174", "H 1.965 -3.450 1.452", "H 2.123 -1.652 3.058", "H 3.450 -1.600 1.039", "H -2.395 -0.926 -2.165", "H -2.989 -2.417 -1.645", "H 0.964 0.942 1.940", "H -1.139 -0.667 -3.577", "H -2.175 -1.536 -0.569", "H -1.486 0.661 -2.821", "H 2.406 2.447 2.054", "H 2.279 1.711 3.405"], "the products' complex": ["O 2.194 -0.064 0.274", "Si 1.412 1.373 0.568", "O 2.059 1.925 1.972", "Si 1.618 2.862 -1.230", "H -0.799 0.859 0.074", "O -0.154 0.957 0.832", "O -1.204 -0.663 2.649", "S -1.830 -1.962 1.973", "O -2.507 -2.627 3.066", "O -2.717 -1.500 0.905", "O -0.698 -2.744 1.445", "O -0.399 -1.255 -2.505", "O -1.965 0.344 -0.987", "O 0.872 -2.177 -0.532", "H 3.156 -0.084 0.145", "H 1.796 2.795 2.312", "H 1.051 4.186 -0.865", "H 0.882 2.325 -2.404", "H 3.051 3.028 -1.587", "H -0.772 -0.055 1.972", "H -0.921 -1.919 -2.981", "H 0.330 -1.840 -1.360", "H -1.056 -0.643 -2.084", "H -2.399 -0.299 -0.378", "H -2.653 0.965 -1.274", "H 0.221 -2.388 0.218", "H 1.433 -1.400 -0.219"], "saddle 3": ["O -0.323 0.415 1.274", "Si -0.248 -1.173 0.840", "O 1.235 -1.588 0.309", "Si -0.997 -2.650 2.513", "H -1.235 -1.245 -0.378", "O -1.290 -0.510 -1.676", "O -1.530 0.247 -3.237", "S -0.380 1.300 -3.464", "O -0.467 2.291 -2.373", "O -0.722 1.866 -4.759", "O 0.898 0.586 -3.447", "O 2.454 0.304 -1.226", "O -0.871 1.079 3.736", "O 0.925 2.129 -0.221", "H -0.536 0.677 2.226", "H 1.749 -0.964 -0.269", "H -2.376 -2.259 2.898", "H -0.990 -4.031 1.973", "H -0.092 -2.551 3.685", "H -1.033 -1.349 -2.111", "H 0.346 2.230 -1.060", "H 2.002 0.338 -2.106", "H 3.408 0.343 -1.394", "H -0.261 0.660 4.365", "H -1.753 0.774 4.007", "H 0.396 1.546 0.423", "H 1.691 1.534 -0.528"]}, "run_times": ["search by a learned potential (OrbMol-v2) plus a model of solvation (27 atoms): 813 s on 32 vCPUs (AMD EPYC).", "convergence of saddles, with the descents to their ends, by B3LYP-D4 in C-PCM water, in PySCF, 3 runs (27 atoms): 922 to 1,281 s each on 16 vCPUs (AMD EPYC).", "relaxation of the lowest candidates by B3LYP-D4 in C-PCM water, in PySCF, 4 runs (27 atoms): 140 to 555 s each on 16 vCPUs (AMD EPYC).", "vibrations by B3LYP-D4 in C-PCM water, in PySCF, 6 runs (27 atoms): 512 to 675 s each on 32 vCPUs (AMD EPYC).", "def2-TZVPD single points in PySCF, in four functionals in SMD water, and in ωB97M-V also in C-PCM and a vacuum, 7 runs (27 atoms): 635 to 1,107 s each on 8 vCPUs (AMD EPYC, Intel Xeon).", "search by a learned potential (OrbMol-v2) plus a model of solvation, 3 runs (7 to 10 atoms): 141 to 215 s each on 4 vCPUs (AMD EPYC).", "relaxation of the lowest candidates by B3LYP-D4 in C-PCM water, in PySCF, 4 runs (7 to 11 atoms): 51 to 112 s each on 4 vCPUs (AMD EPYC).", "vibrations by B3LYP-D4 in C-PCM water, in PySCF, 4 runs (7 to 11 atoms): 86 to 167 s each on 4 vCPUs (AMD EPYC).", "search by a learned potential (OrbMol-v2) plus a model of solvation, 2 runs (11 to 17 atoms): 36 to 750 s each on 16 vCPUs (AMD EPYC).", "relaxation of the lowest candidates by B3LYP-D4 in C-PCM water, in PySCF (17 atoms): 199 s on 8 vCPUs (AMD EPYC).", "vibrations by B3LYP-D4 in C-PCM water, in PySCF (17 atoms): 281 s on 16 vCPUs (AMD EPYC).", "def2-TZVPD single points in PySCF, in four functionals in SMD water, and in ωB97M-V also in C-PCM and a vacuum, 5 runs (7 to 17 atoms): 77 to 347 s each on 4 vCPUs (AMD EPYC, Intel Xeon)."]}